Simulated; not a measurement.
{"property": "binding energies and charge levels of a defect pair", "host": "monoclinic HfO₂", "formula": "HfO2", "space_group": "P2_1/c", "defect": "In on a site of Hf next to a vacancy of O", "symbol": "In_Hf–v_O", "method": "The defects' values and the gaps are calculated by DFT, and not measured. The main ones are the hybrid HSE06's, with PBE0's and r²SCAN's beside them where those were obtained. The program is the DFT code, a plane-wave PAW code, at 420 eV, with one mean-value k-point in each supercell. In every functional the cell is held at r²SCAN's lattice, and the host's sites and the distances between them are r²SCAN's. At each charge r²SCAN relaxed many starts in the small cell (sites, bonds made or broken, spins and random moves), and the best of those in the main cell. HSE06 then relaxed the best few at the charges that might be stable, with further starts where a carrier might settle on one atom. PBE0, whose gap is wider, relaxed HSE06's lowest states again. Charged cells have Kumagai and Oba's correction (Phys. Rev. B 89, 195205), by our own code, with the static permittivity. Band edges are the perfect crystal's in the same functional, a hybrid's from a coarse mesh plus r²SCAN's change to a fine one, and they aren't shifted to the measured gap. As a check of the size, r²SCAN's lowest structures were relaxed again in the large cell. There is no spin–orbit coupling, dispersion term or vibrational energy. Each run's spin is collinear and fixed. Open shells with no net spin were tried only on dangling bonds in a covalent crystal, or where some moments had turned over by themselves. Holes on separate anions were mostly tried only with parallel spins, so their net spin is undecided.", "known_error": "Against 60 measured levels of pairs, most of them in Si and none a deep one in an oxide, this method's HSE06 missed by 0.09 eV on average and by at most 0.42, so close levels or spins may be in the wrong order, and 14 of the 60 came out metastable or at or beyond a band's edge. Against 18 measured binding energies HSE06 missed by 0.21 eV on average and by at most 0.74, nearly always binding too strongly. Other functionals' values weren't checked against measurements. Levels in wide-gap oxides and nitrides are probably less sure, since they move with the share of exact exchange. The large cell moved about 95% of r²SCAN's levels and bindings by 0.09 eV or less, though it tends to move a layered host's further. Searching 61 defects again, with three times the random moves, found a lower state in HSE06 for 5 of them, by 0.2 to 0.5 eV, and at 7 of 183 stable charges.", "definitions": "The two parts are nearest neighbours of their kinds of site, and an interstitial lies beside its partner or on an atom beside it. A binding energy is the separate parts' energy less the pair's, so it's positive where they attract. At a fixed charge the parts share it in the cheapest way that their counted states allow, which may leave a hole (h⁺) or an electron (e⁻) to the crystal. At a given Fermi level each has its own stable charge, and electrons come and go at that level. A neutral defect is the lowest of its neutral state and its charged ones with their carriers given to the crystal, at the band's edge or self-trapped. Each charge has the lowest sites, shape and spin that were found for it, so a level may join states on unlike sites. Levels are thermodynamic. Stable charges, structures and unlabelled values are HSE06's. A level at or just beyond an edge is of a localised state, and may lie inside the real gap, above all where HSE06's is too narrow. Another functional's values are for the same charges, from its own valence band, and may lie outside its own gap. They're left out where no such state was obtained in it, or its lowest isn't counted. A state isn't counted if a carrier has over 30% of its weight spread on the far half of the atoms, so shallow, hydrogen-like levels are missing, and such a donor or acceptor shows as charged across the gap. Nor is one in which the host breaks down at an extreme charge, by joining its anions with more holes than the parts bring or by further atoms leaving their sites, though most that have a milder charge's shape do count, as do most pairs with v_O at +2. Such states weren't searched in full. A state's energy is its cell's less the perfect cell's, with its electrons exchanged at the valence band's top and no reservoir for its atoms. Its nearest atoms are in Å from its middle. An atom's moment is the spin in its share of the cell, which can be a neighbour's dangling bond's. A small v is a vacancy.", "notes_with_values_in_HSE06_unless_they_name_another_method": ["Some of these results are doubtful; see the notes after them."], "band_gap_eV": {"HSE06": 5.69, "PBE0": 6.45, "r2SCAN": 4.59}, "binding_energies": {"at_fixed_charge": [{"reaction": "In_Hf(0) + v_O(+2) → In_Hf–v_O(+2)", "binding_eV": {"HSE06": 0.69, "PBE0": 0.69}}, {"reaction": "In_Hf(-1) + v_O(+2) → In_Hf–v_O(+1)", "binding_eV": {"HSE06": 1.04, "PBE0": 1.05, "r2SCAN": 1.01, "r2SCAN_in_the_large_cell": 1.02}}, {"reaction": "In_Hf(-1) + v_O(0) → In_Hf–v_O(-1)", "binding_eV": {"HSE06": 1.65, "PBE0": 1.65, "r2SCAN": 1.66, "r2SCAN_in_the_large_cell": 1.66}}, {"reaction": "In_Hf(-1) + v_O(-1) → In_Hf–v_O(-2)", "binding_eV": {"HSE06": 1.51, "PBE0": 1.51, "r2SCAN": 1.5, "r2SCAN_in_the_large_cell": 1.49}}, {"reaction": "In_Hf(-1) + v_O(-2) → In_Hf–v_O(-3)", "binding_eV": {"HSE06": 1.48, "PBE0": 1.48, "r2SCAN": 1.39, "r2SCAN_in_the_large_cell": 1.38}}], "by_fermi_level_in_HSE06": [{"fermi_level": "the host's own trapped hole's", "reaction": "In_Hf(+1) + v_O(+2) + e⁻ → In_Hf–v_O(+2)", "doubt": "Undecided, since in HSE06 it would move by -0.8 eV with the rearranged states that aren't counted.", "binding_eV": {"HSE06": 0.44}}, {"fermi_level": "mid-gap", "reaction": "In_Hf(-1) + v_O(+2) → In_Hf–v_O(+1)", "binding_eV": {"HSE06": 1.04}}, {"fermi_level": "the conduction band's bottom", "reaction": "In_Hf(-1) + v_O(-2) → In_Hf–v_O(-3)", "binding_eV": {"HSE06": 1.48}}], "between_neutral_defects_in_HSE06": {"binding_eV": {"HSE06": 4.34}, "with_their_carriers_in_the_crystal": []}, "further_apart_in_r2SCAN": {"charge": 1, "about": "Some pairings beyond nearest neighbours, on the nearest pair's kinds of site, each relaxed once at its spin, with no search. A negative energy means that it's bound more strongly.", "pairings": [{"sites_apart_Å": 3.57, "energy_above_the_nearest_pair_eV": {"r2SCAN": 0.6}}, {"sites_apart_Å": 3.73, "energy_above_the_nearest_pair_eV": {"r2SCAN": 0.7}}, {"sites_apart_Å": 3.92, "energy_above_the_nearest_pair_eV": {"r2SCAN": 0.61}}, {"sites_apart_Å": 4.28, "energy_above_the_nearest_pair_eV": {"r2SCAN": 0.64}}, {"sites_apart_Å": 4.52, "energy_above_the_nearest_pair_eV": {"r2SCAN": 0.64}}, {"sites_apart_Å": 4.77, "energy_above_the_nearest_pair_eV": {"r2SCAN": 0.61}}, {"sites_apart_Å": 4.87, "energy_above_the_nearest_pair_eV": {"r2SCAN": 0.7}}, {"sites_apart_Å": 4.98, "energy_above_the_nearest_pair_eV": {"r2SCAN": 0.7}}]}}, "stable_charges_in_HSE06": [2, 1, -1, -2, -3], "charge_transition_levels": [{"transition": "(+2/+1)", "above_valence_band_eV": {"HSE06": 0.22, "PBE0": 0.6}, "below_conduction_band_in_HSE06_eV": 5.47}, {"transition": "(+1/-1)", "above_valence_band_eV": {"HSE06": 3.52, "PBE0": 3.91, "r2SCAN": 2.75, "r2SCAN_in_the_large_cell": 2.75}, "below_conduction_band_in_HSE06_eV": 2.17}, {"transition": "(-1/-2)", "above_valence_band_eV": {"HSE06": 5.46, "PBE0": 5.87, "r2SCAN": 4.64, "r2SCAN_in_the_large_cell": 4.65}, "below_conduction_band_in_HSE06_eV": 0.22}, {"transition": "(-2/-3)", "above_valence_band_eV": {"HSE06": 5.66, "PBE0": 6.07, "r2SCAN": 4.86, "r2SCAN_in_the_large_cell": 4.86}, "below_conduction_band_in_HSE06_eV": 0.02}], "levels_of_metastable_charges_between": [{"transition": "(+1/0)", "above_valence_band_eV": {"HSE06": 3.78, "r2SCAN": 2.96}, "below_conduction_band_in_HSE06_eV": 1.91}, {"transition": "(0/-1)", "above_valence_band_eV": {"HSE06": 3.26, "r2SCAN": 2.53}, "below_conduction_band_in_HSE06_eV": 2.43}], "parts_alone": {"In_Hf": {"stable_charges_in_HSE06": [1, 0, -1], "charge_transition_levels": [{"transition": "(+1/0)", "above_valence_band_eV": {"HSE06": 0.35, "PBE0": 0.73}, "below_conduction_band_in_HSE06_eV": 5.34}, {"transition": "(0/-1)", "above_valence_band_eV": {"HSE06": 0.57, "PBE0": 0.95, "r2SCAN": 0.09, "r2SCAN_in_the_large_cell": 0.07}, "below_conduction_band_in_HSE06_eV": 5.11}]}, "v_O": {"stable_charges_in_HSE06": [2, 1, 0, -1, -2], "charge_transition_levels": [{"transition": "(+2/+1)", "above_valence_band_eV": {"HSE06": 3.63, "PBE0": 4.01, "r2SCAN": 2.85, "r2SCAN_in_the_large_cell": 2.85}, "below_conduction_band_in_HSE06_eV": 2.05}, {"transition": "(+1/0)", "above_valence_band_eV": {"HSE06": 4.02, "PBE0": 4.4, "r2SCAN": 3.3, "r2SCAN_in_the_large_cell": 3.3}, "below_conduction_band_in_HSE06_eV": 1.67}, {"transition": "(0/-1)", "above_valence_band_eV": {"HSE06": 5.32, "PBE0": 5.72, "r2SCAN": 4.47, "r2SCAN_in_the_large_cell": 4.47}, "below_conduction_band_in_HSE06_eV": 0.37}, {"transition": "(-1/-2)", "above_valence_band_eV": {"HSE06": 5.64, "PBE0": 6.05, "r2SCAN": 4.76, "r2SCAN_in_the_large_cell": 4.76}, "below_conduction_band_in_HSE06_eV": 0.05}]}}, "states": [{"method": "HSE06", "charge": 2, "stable_for_fermi_levels_eV": [0.0, 0.22], "net_spin_μB": 1, "structure": "One In lies on a 7-fold site of Hf, with 6 O at 2.09 to 2.22 Å. A 3-fold site of O is empty, 2.22 Å from the In. Its largest moments, in μB, are 0.77 on O.", "energy_eV": {"HSE06": 10691.492}, "of_which_Kumagai_Oba_correction_eV": 0.05, "nearest_atoms": ["In 0.97 0.52 0.14", "O 1.45 -0.93 1.55", "O -0.08 1.22 -1.56", "O -2.91 -0.95 -0.92", "O 2.41 1.72 -0.90", "O 1.87 -1.03 -1.09", "O -0.61 1.78 0.99", "O 1.90 1.66 1.80", "Hf -2.26 -2.21 0.67", "Hf -1.73 0.23 -2.17", "O -1.33 -1.24 2.27", "O -0.41 -3.01 0.75", "O -0.53 -1.32 -2.69", "O -2.79 1.70 -0.86"], "next_state_found": {"method": "HSE06", "higher_by_eV": {"HSE06": 0.18}, "net_spin_μB": 1, "structure": "One In lies on a 7-fold site of Hf, with 6 O at 2.08 to 2.21 Å. A 3-fold site of O is empty, 2.24 Å from the In. Its largest moments, in μB, are 0.76 on O and 0.11 on O."}}, {"method": "HSE06", "charge": 1, "stable_for_fermi_levels_eV": [0.22, 3.52], "net_spin_μB": 0, "structure": "One In lies on a 7-fold site of Hf, with 6 O at 2.09 to 2.25 Å. A 3-fold site of O is empty, 2.20 Å from the In.", "energy_eV": {"HSE06": 10691.708}, "of_which_Kumagai_Oba_correction_eV": -0.066, "nearest_atoms": ["In 0.93 0.56 0.14", "O -0.43 1.94 0.91", "O 1.47 -0.94 1.54", "O -2.88 -1.00 -0.93", "O 0.01 1.11 -1.71", "O 2.44 1.69 -0.90", "O 1.89 -1.05 -1.08", "O 1.99 1.62 1.82", "Hf -2.22 -2.24 0.67", "Hf -1.70 0.19 -2.19", "O -1.29 -1.27 2.27", "O -0.37 -3.04 0.75", "O -0.52 -1.41 -2.69", "O -2.72 1.63 -0.87"]}, {"method": "HSE06", "charge": 0, "stable_for_fermi_levels_eV": null, "net_spin_μB": 1, "structure": "One In lies on a 7-fold site of Hf, with 6 O at 2.11 to 2.50 Å. A 3-fold site of O is empty, 1.87 Å from the In. Its largest moments, in μB, are 0.32 on In, 0.12 on Hf and 0.11 on Hf.", "energy_eV": {"HSE06": 10695.489}, "of_which_Kumagai_Oba_correction_eV": 0}, {"method": "HSE06", "charge": -1, "stable_for_fermi_levels_eV": [3.52, 5.46], "net_spin_μB": 0, "structure": "One In lies 0.80 Å from a 7-fold site of Hf, with 4 O at 2.17 to 2.45 Å. A 3-fold site of O is empty, 1.27 Å from the In.", "energy_eV": {"HSE06": 10698.748}, "of_which_Kumagai_Oba_correction_eV": 0.235, "nearest_atoms": ["In 0.53 0.31 0.15", "Hf -1.74 -1.88 0.58", "O 0.02 2.29 0.86", "O 1.86 -0.72 1.59", "Hf -1.29 0.38 -2.15", "O 0.41 1.40 -1.91", "O -2.72 -0.79 -1.05", "O 2.30 -0.85 -1.09", "O -0.96 -1.16 2.42", "O -0.13 -1.19 -2.73", "O 0.03 -2.85 0.80", "O -2.33 1.88 -0.87"], "next_state_found": {"method": "HSE06", "higher_by_eV": {"HSE06": 0.26}, "net_spin_μB": 0, "structure": "One In lies 0.64 Å from a 7-fold site of Hf, with 5 O at 2.10 to 2.56 Å. A 3-fold site of O is empty, 1.43 Å from the In."}}, {"method": "HSE06", "charge": -2, "stable_for_fermi_levels_eV": [5.46, 5.66], "net_spin_μB": 1, "structure": "One In lies 0.86 Å from a 7-fold site of Hf, with 4 O at 2.16 to 2.54 Å. A 3-fold site of O is empty, 1.23 Å from the In. Its largest moments, in μB, are 0.37 on Hf.", "energy_eV": {"HSE06": 10704.211}, "of_which_Kumagai_Oba_correction_eV": 0.628, "nearest_atoms": ["In 0.50 0.31 0.17", "Hf -1.70 -1.77 0.58", "O 0.07 2.32 0.83", "O 1.88 -0.72 1.58", "Hf -1.25 0.38 -2.18", "O 0.44 1.40 -1.91", "O -2.72 -0.76 -1.10", "O 2.36 -0.85 -1.12", "O -0.08 -1.18 -2.78", "O 0.07 -2.87 0.82", "O -0.95 -1.22 2.48", "O -2.28 1.90 -0.90"]}, {"method": "HSE06", "charge": -3, "stable_for_fermi_levels_eV": [5.66, 5.69], "net_spin_μB": 0, "structure": "One In lies between the sites, with 3 O at 2.13 to 2.48 Å. A 7-fold site of Hf is empty, 1.04 Å from the In. A 3-fold site of O is empty, 1.14 Å from the In. The two empty sites are 2.05 Å apart.", "energy_eV": {"HSE06": 10709.875}, "of_which_Kumagai_Oba_correction_eV": 1.199, "nearest_atoms": ["In -0.03 0.06 0.23", "Hf -2.06 -2.00 0.54", "O -0.26 2.12 0.74", "O 1.50 -0.98 1.50", "Hf -1.56 0.10 -2.26", "O 0.10 1.15 -2.00", "O 2.59 1.72 -1.09", "O 2.06 -1.15 -1.22", "O -3.06 -1.01 -1.18", "O 2.11 1.66 1.79", "O -0.41 -1.44 -2.89", "O -0.28 -3.14 0.76", "O -2.60 1.65 -0.98", "O -1.34 -1.60 2.49"]}, {"method": "HSE06", "charge": -4, "stable_for_fermi_levels_eV": null, "net_spin_μB": 1, "structure": "One In lies between the sites, with 2 O at 2.11 to 2.44 Å and 1 Hf at 2.72 Å. A 7-fold site of Hf is empty, 1.30 Å from the In. A 3-fold site of O is empty, 1.07 Å from the In. The two empty sites are 2.05 Å apart. Its largest moments, in μB, are 0.26 on Hf, 0.15 on In and 0.13 on Hf.", "energy_eV": {"HSE06": 10715.912}, "of_which_Kumagai_Oba_correction_eV": 1.964}, {"method": "HSE06", "charge": -5, "stable_for_fermi_levels_eV": null, "net_spin_μB": 0, "structure": "One In lies between the sites, with 2 O at 2.12 to 2.56 Å and 1 Hf at 2.64 Å. A 7-fold site of Hf is empty, 1.42 Å from the In. A 3-fold site of O is empty, 1.07 Å from the In. The two empty sites are 2.05 Å apart.", "energy_eV": {"HSE06": 10721.787}, "of_which_Kumagai_Oba_correction_eV": 2.843}, {"method": "HSE06", "charge": -6, "stable_for_fermi_levels_eV": null, "net_spin_μB": 1, "structure": "One In lies 0.99 Å from a 3-fold site of O, with 2 O at 2.16 to 2.43 Å and 1 Hf at 2.65 Å. A 7-fold site of Hf is empty, 1.41 Å from the In. Its largest moments, in μB, are 0.22 on Hf.", "energy_eV": {"HSE06": 10728.206}, "of_which_Kumagai_Oba_correction_eV": 3.797}, {"method": "HSE06", "charge": -7, "stable_for_fermi_levels_eV": null, "net_spin_μB": 0, "structure": "One In lies 0.95 Å from a 3-fold site of O, with 2 O at 2.19 to 2.39 Å and 1 Hf at 2.67 Å. A 7-fold site of Hf is empty, 1.41 Å from the In. Of the host's other atoms, these have drawn together: O–Hf from 3.73 to 2.83 Å. Of the host's other atoms, these have drawn apart: Hf–O from 2.25 to 2.93 Å.", "energy_eV": {"HSE06": 10734.439}, "of_which_Kumagai_Oba_correction_eV": 4.954}], "search": {"charges_tried": [-7, -6, -5, -4, -3, -2, -1, 0, 1, 2], "r2SCAN_relaxations_in_the_small_cell": 518, "r2SCAN_relaxations_in_the_main_cell": 58, "HSE06_relaxations": 26}, "host_crystal": {"lattice": "relaxed in r²SCAN", "primitive_cell_Å": ["5.1140 0.0000 -0.0063", "0.0000 5.1815 0.0000", "-0.8642 0.0000 5.2243"], "atoms_Å": ["Hf 0.8923 0.2168 1.5230", "Hf 3.3574 4.9648 3.6950", "Hf 3.7896 2.8075 1.0828", "Hf 0.4602 2.3740 4.1351", "O -0.1845 3.8465 2.7241", "O 4.4343 1.3350 2.4938", "O 4.0022 1.2557 5.1060", "O 0.2476 3.9258 0.1120", "O 1.6318 0.8613 3.4243", "O 2.6180 4.3202 1.7937", "O 2.1859 3.4521 4.4058", "O 2.0639 1.7294 0.8121"], "static_permittivity_in_r2SCAN_xx_yy_zz": [19.8, 18.3, 15.0], "supercells": {"small": {"atoms": 96, "nearest_image_Å": 10.6}, "main": {"atoms": 144, "nearest_image_Å": 12.4, "matrix": [[-1, 2, -1], [1, 2, 1], [2, -1, -1]], "k_point": [0.23, -0.23, -0.208]}, "large": {"atoms": 288, "nearest_image_Å": 15.9}}}, "notes_on_the_results": {"notes_with_values_in_HSE06_unless_they_name_another_method": ["In_Hf(+1) has a state in which atoms of the host have joined or left their sites to take the further holes, which isn't counted. It would lie under the less positive charges for a Fermi level below 0.79 eV. The state that is given lies 0.66 eV above it.", "In_Hf(+2) has a state in which atoms of the host have joined or left their sites to take the further holes, which isn't counted. It would lie under the less positive charges for a Fermi level below 0.59 eV.", "v_O(-2) has another spin within 0.1 eV, so its spin is undecided.", "In HSE06 the host traps a hole by itself, 0.10 eV from the band's edge, so a further one that a defect holds no more than 0.05 eV deeper isn't counted."]}, "run_times": ["search of many r²SCAN relaxations, four at a time, in the small cell, 14 runs (95 to 96 atoms): 1,517 to 4,888 s each on 16 vCPUs (AMD EPYC).", "r²SCAN relaxation, in the main cell, 67 runs: 76 to 571 s each on 8 vCPUs (AMD EPYC, Intel Xeon).", "HSE06 band edges, in the primitive cell (12 atoms): 17 s on 32 vCPUs (AMD EPYC).", "r²SCAN band edges, in the primitive cell, 2 runs (12 atoms): 8 to 42 s each on 32 vCPUs (AMD EPYC).", "HSE06 relaxation, in the main cell, 27 runs: 7 to 27 s each on one H100.", "r²SCAN relaxation, in the large cell: 94 s on 32 vCPUs (AMD EPYC).", "r²SCAN relaxation, in the large cell, 4 runs: 6 to 12 s each on one H100.", "PBE0 relaxation, in the main cell, 6 runs: 6 to 12 s each on one H100.", "PBE0 band edges, in the primitive cell (12 atoms): 15 s on 32 vCPUs (AMD EPYC)."]}